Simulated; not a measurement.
{"formula": "Mo2C", "space_group": "Pbcn", "property": "surface energy and work function", "of": {"face": "(0 1 0)", "termination": "Mo2C, with Mo2C at 1.48 Å beneath it as cut"}, "method": {"name": "r²SCAN on a slab", "program": "dft", "known_error": "In our r²SCAN tests, work functions were 0.2 eV too low on average and up to 0.7 (37 faces of 16 crystals), and five elements' mean surface energies within 21% of measurement; compounds' are untested."}, "notes": ["The surface stress is rough: in our test on one face of a metal, it went from 0.8 to 1.9 N/m with the mesh and the thickness.", "The cut breaks 48.8 Mo–Mo (2.94 to 3.03 Å) and 16.3 Mo–C (2.13 Å) bonds per nm², for the two new faces together.", "The slab is bare and stoichiometric. A learned potential (PET-OMat) chose its cut and starting positions, from which r²SCAN relaxed it. A reconstruction may have been missed, and no other thickness was tried."], "structure": {"cell": {"a": 4.722, "b": 6.056, "c": 5.209}, "sites": [["Mo", "8d", 0.2455, 0.1223, 0.0794], ["C", "4c", 0, 0.3776, 0.25]], "relaxed_in": "r²SCAN", "starting_structure": "a calculated one from the Materials Project", "slab": {"atoms": 24, "thickness_A": 12.1, "surface_cell": {"a": 4.72, "b": 5.21, "gamma": 90.0}}}, "values": {"surface_energy_J_per_m2": 3.09, "work_function_eV": 4.11, "tensile_surface_stress_averaged_over_directions_N_per_m": 0.1, "outer_atoms_move_out_from_slab_middle_A": {"Mo": -0.24, "C": 0.06}}, "measured": ["Measured on Mo2C (phase not stated): work function 4.74 eV."], "ground_state": {"method": "r²SCAN", "program": "dft", "energy_above_hull_meV_per_atom": 0, "magnetic_order": "none"}, "notes_on_the_results": {"notes": ["Another cut of this face gives 3.33 J/m²."]}, "run_times": {"this_property": ["The learned potential PET-OMat, first guess at the structure, which DFT may not use (12 atoms): 12 s on 4 vCPUs (AMD EPYC).", "The learned potential PET-OMat, screening and relaxations of candidate slabs, 3 runs (at most 112 atoms): from 35 s (1 face) to 2.6 min (14 faces) on 16 vCPUs, summing to 3.9 min.", "r²SCAN relaxation in a fixed cell, 4 runs (cell with vacuum): from 58 s (24 atoms, 56 k-points, 6 steps) to 4.3 min (24 atoms, 48 k-points, 12 steps) on 16 vCPUs (AMD EPYC), summing to 11 min.", "r²SCAN single point, 7 runs: from 9 s (12 atoms, 1,452 k-points) to 2.0 min (48 atoms, 64 k-points, cell with vacuum) on 16 vCPUs (AMD EPYC), summing to 4.5 min.", "Together these used 5.3 vCPU-hours.", "These runs were for 4 cuts of its faces together."]}}